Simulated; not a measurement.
{"formula": "Ba3LaRu2O9", "space_group": "P6_3/mmc", "property": "surface energy and band edges", "of": {"face": "(0 0 0 1)", "termination": "half a plane of La, with 3 O at 1.46 Å beneath it as cut"}, "method": {"name": "r²SCAN on a slab, with HSE06 for the band edges that are marked so", "program": "dft", "known_error": "Magnets with a gap are untested, and on ten faces of other crystals ionisation energies were on average 0.8 eV too low in r²SCAN and 0.4 eV off in HSE06, and up to 1.7 and 1.1 too low."}, "notes": ["The slab was started in the crystal's magnetic order, and no other was tried at the face.", "The band edges are the crystal's own, and leave out the face's states in the gap.", "The moments are sizes, for each element's outermost atoms, however deep those lie. Each is within a sphere whose radius is about 0.4 of its atom's shortest bond, so a change in that bond at the face changes the value by that alone.", "The cut leaves half of one plane on each side, and a face that ends in a whole plane can have very different values.", "The slab's atoms weren't shaken in DFT, so any distortion that orders the orbitals at the face may have been missed. In our tests with a U on six faces whose ions have a choice of orbitals, shaking lowered two surface energies, by 12 and 23%.", "The slab is bare and stoichiometric. A learned potential (PET-OMat) chose its cut and starting positions, from which r²SCAN relaxed it, with its middle held. A reconstruction may have been missed.", "The remaining notes are on the crystal's structure and ground state.", "r²SCAN can choose the wrong magnetic order, or give one to a crystal that really has none."], "caution": "The crystal's structure or ground state is in some doubt; see the notes after the results.", "structure": {"cell": {"a": 5.959, "c": 15.134}, "sites": [["Ba", "2b", 0, 0, 0.25], ["Ba", "4f", "1/3", "2/3", 0.1121], ["La", "2a", 0, 0, 0], ["Ru", "4f", "1/3", "2/3", 0.6654], ["O", "6h", 0.5102, 0.0204, 0.25], ["O", "12k", 0.1777, 0.3554, 0.5965]], "relaxed_in": "r²SCAN", "starting_structure": "a calculated one from the Materials Project", "slab": {"atoms": 120, "thickness_A": 30.3, "surface_cell": {"a": 5.96, "b": 10.32, "gamma": 90.0}}}, "values": {"surface_energy_J_per_m2": 1.11, "ionisation_energy_eV": 2.0, "electron_affinity_eV": 1.36, "ionisation_energy_hse06_eV": 2.47, "electron_affinity_hse06_eV": 0.98, "gap_at_face_eV": 0.47, "filled_surface_states_above_valence_top_eV": 0.17, "tensile_surface_stress_averaged_over_directions_N_per_m": 0.7, "outer_atoms_move_out_from_slab_middle_A": {"La": -0.16}, "moment_within_spheres_of_topmost_atoms_μB": {"Ru": 1.19}, "their_moment_within_spheres_in_the_crystal_μB": {"Ru": 1.35}}, "ground_state": {"method": "r²SCAN", "program": "dft", "energy_above_hull_meV_per_atom": 0, "magnetic_order": "antiferromagnetic"}, "notes_on_the_results": {"notes": ["The cut breaks 9.8 La–O (2.34 Å) bonds per nm², besides 19.5 Ba–O (3.54 to 3.55 Å) contacts, for the two new faces together.", "The remaining notes are on the crystal's structure and ground state.", "Without a U, the gap in r²SCAN of a compound with moments on an open d shell can be several times too narrow.", "The ground state leaves out spin–orbit coupling, which is strong on Ru, and can change or remove the moments, and with them the order and any gap."]}, "run_times": {"this_property": ["The learned potential PET-OMat, first guess at the structure, which DFT may not use (60 atoms): 13 s on 4 vCPUs (AMD EPYC).", "The learned potential PET-OMat, screening and relaxations of candidate slabs, 4 runs: from 1.8 min (at most 96 atoms, 1 face) to 15 min (at most 200 atoms, 6 faces) on 16 vCPUs (AMD EPYC), summing to 21 min.", "r²SCAN single point, 4 runs (spin-polarised, cell with vacuum): from 7.9 min (120 atoms, 60 k-points) to 20 min (300 atoms, 6 k-points) on 32 vCPUs, summing to 53 min.", "r²SCAN single point, 15 runs (spin-polarised): from 28 s (60 atoms, 40 k-points) to 8.3 min (180 atoms, 6 k-points, cell with vacuum) on 16 vCPUs (AMD EPYC), summing to 37 min.", "r²SCAN single point, out of memory, 2 runs (300 atoms, 20 k-points, spin-polarised, cell with vacuum): 13 to 19 s each on 16 vCPUs (AMD EPYC).", "r²SCAN relaxation in a fixed cell, 7 runs (spin-polarised, cell with vacuum): from 1.9 min (60 atoms, 8 k-points, 7 steps) to 16 min (180 atoms, 4 k-points, 12 steps) on 16 vCPUs (AMD EPYC), summing to 42 min.", "r²SCAN relaxation in a fixed cell (300 atoms, 4 k-points, spin-polarised, cell with vacuum, 14 steps): 28 min on 32 vCPUs (Intel Xeon).", "r²SCAN single point with band energies (300 atoms, 6 k-points, bands at 14 k-points, spin-polarised, cell with vacuum): 23 min on 32 vCPUs (AMD EPYC).", "r²SCAN single point with band energies, 5 runs (spin-polarised): from 19 s (60 atoms, 8 k-points, bands at 1 k-point) to 9.3 min (120 atoms, 10 k-points, bands at 18 k-points, cell with vacuum) on 16 vCPUs (AMD EPYC), summing to 25 min.", "HSE06 single point with band energies (60 atoms, 6 k-points, bands at 3 k-points, spin-polarised): 3.9 min on 32 vCPUs (Intel Xeon).", "HSE06 single point, 3 runs (60 atoms, 6 k-points, spin-polarised, cell with vacuum): 5.8 to 8.7 min each on 16 vCPUs (AMD EPYC), summing to 22 min.", "Together these used 97 vCPU-hours.", "These runs were for 7 cuts of its faces together."]}}